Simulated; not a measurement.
{"formula": "C2H7GdO8S", "space_group": "P-1", "property": "relaxed structure and formation energy", "method": {"name": "r²SCAN+rVV10", "program": "dft", "known_error": "On molecular and organic crystals with hydrogen in our tests, none with a Hubbard U, it put 14 formation energies 0.1 eV per atom below their measured enthalpies, and made volumes 5% too small, on average. Its competing phases and elements may have used any of our builds. Put on one zero, their energies agreed within 0.13 meV per atom in nine of ten, but about one magnetic run in fifty ended in another state."}, "notes": ["The hull is built from a list of measured and predicted phases of these elements, in the same method. Most of those were relaxed by a learned potential and then loosely by DFT, which in a few left the potential's cell as it was.", "The formation energy leaves out zero-point energy, which matters with so much hydrogen.", "The groups are judged by their atoms' distances, and leave out bonds to metals.", "A label such as H1 counts that element's sites, in the structure's order.", "The gap in r²SCAN+rVV10 is typically 20 to 30% too narrow, by our tests.", "r²SCAN+rVV10 can choose the wrong magnetic order, or give one to a crystal that really has none."], "caution": "Some of these results are doubtful; see the notes after them.", "structure": {"cell": {"a": 6.693, "b": 6.812, "c": 8.557, "alpha": 68.32, "beta": 89.84, "gamma": 72.83}, "sites": [["Gd", "2i", 0.1185, 0.1477, 0.1323], ["H", "2i", 0.0724, 0.5206, 0.7108], ["H", "2i", 0.1155, 0.2962, 0.4268], ["H", "2i", 0.1759, 0.8188, 0.5069], ["H", "2i", 0.4036, 0.8159, 0.4486], ["H", "2i", 0.485, 0.3135, 0.2804], ["H", "2i", 0.4139, 0.4716, 0.8381], ["H", "2i", 0.4531, 0.5514, 0.3354], ["C", "2i", 0.2614, 0.6148, 0.1147], ["C", "2i", 0.4574, 0.4915, 0.2336], ["O", "2i", -0.0032, 0.6811, 0.6589], ["O", "2i", 0.1624, 0.9722, 0.7368], ["O", "2i", 0.1722, 0.8196, 0.0809], ["O", "2i", 0.1811, 0.5199, 0.0401], ["O", "2i", 0.21, 0.2406, 0.8457], ["O", "2i", 0.2524, 0.8747, 0.4119], ["O", "2i", 0.3166, 0.2502, 0.5743], ["O", "2i", 0.4885, 0.0513, 0.1681], ["S", "2i", 0.3005, 0.1014, 0.7473]], "relaxed_in": "r²SCAN+rVV10", "before_relaxation": {"source": "a calculated one from the Materials Project", "space_group": "P-1", "cell": {"a": 6.792, "b": 7.005, "c": 8.779, "alpha": 69.7, "beta": 89.91, "gamma": 72.14}, "sites": [["Gd", "2i", 0.1175, 0.1483, 0.1291], ["H", "2i", 0.0789, 0.5172, 0.7094], ["H", "2i", 0.1049, 0.3007, 0.4258], ["H", "2i", 0.1692, 0.8288, 0.4993], ["H", "2i", 0.3911, 0.8387, 0.4439], ["H", "2i", 0.4152, 0.359, 0.3307], ["H", "2i", 0.4265, 0.5688, 0.8229], ["H", "2i", 0.4844, 0.596, 0.2962], ["C", "2i", 0.2549, 0.6211, 0.1173], ["C", "2i", 0.4437, 0.4966, 0.2383], ["O", "2i", 0.0037, 0.6739, 0.662], ["O", "2i", 0.1684, 0.9575, 0.7491], ["O", "2i", 0.1695, 0.8228, 0.0828], ["O", "2i", 0.1744, 0.5274, 0.0444], ["O", "2i", 0.2185, 0.2277, 0.8482], ["O", "2i", 0.2416, 0.8878, 0.4063], ["O", "2i", 0.3115, 0.2278, 0.5805], ["O", "2i", 0.4815, 0.0575, 0.1746], ["S", "2i", 0.3037, 0.0879, 0.751]]}}, "values": {"formation_energy_eV_per_atom": -1.454, "energy_above_hull_meV_per_atom": 31, "cohesive_energy_eV_per_atom": 4.71, "band_gap_eV": 4.75, "gap_is_direct": false, "least_direct_gap_eV": 4.8, "density_g_per_cm3": 3.36, "volume_Å3_per_atom": 9.05, "magnetic_order": "ferromagnetic", "kind_of_order_is_decided_in_this_method": false, "net_moment_μB_per_formula_unit": 7.0, "covalent_groups_of_non_metals_per_formula_unit": {"H2O": 2, "C2H3O2": 1, "SO4": 1}, "dimensions_of_bonding": 2, "is_polar": false, "nearest_neighbours_Å": {"H–O": 0.98, "H–C": 1.08, "C–O": 1.26, "O–S": 1.47, "Gd–O": 2.36}, "neighbours": {"Gd": "9 O at 2.36 to 2.57 Å", "H1, H3 and H4": "1 O at 0.98 Å, facing 1 O at 1.78 to 1.94 Å (O–H···O 157 to 168°)", "H2": "1 O at 0.99 Å, facing 1 O at 1.72 Å (O–H···O 178°)", "H5, H6 and H7": "1 C at 1.08 to 1.09 Å", "C1": "2 O at 1.26 and 1.28 Å (118° apart) and 1 C at 1.48 Å", "C2": "3 H (1 at 1.08 and 2 at 1.09 Å) and 1 C at 1.48 Å", "O1 and O6": "2 H at 0.98 to 0.99 Å (107 to 110° apart) and 1 Gd at 2.39 to 2.48 Å", "O2, O5 and O8": "1 S at 1.47 to 1.49 Å and 1 Gd at 2.36 to 2.42 Å", "O3 and O4": "1 C at 1.26 to 1.28 Å and 2 Gd at 2.36 to 2.57 Å", "O7": "1 S at 1.48 Å", "S": "4 O (1 at 1.47, 2 at 1.48 and 1 at 1.49 Å)"}, "lowest_mixture_of_other_formulas": [{"formula": "H2O", "space_group": "R-3", "share_of_atoms": 0.553, "formation_energy_eV_per_atom": -1.067, "structure_is_from": "the Materials Project"}, {"formula": "Gd2(CO3)3", "space_group": "I2_13", "share_of_atoms": 0.368, "formation_energy_eV_per_atom": -2.431, "structure_is_by_analogy": true}, {"formula": "S", "share_of_atoms": 0.053}, {"formula": "C", "share_of_atoms": 0.026}], "energy_above_that_mixture_meV_per_atom": 31}, "measured": ["Measured at an unlisted temperature: a = 6.728 Å, b = 6.875 Å, c = 8.664 Å, α = 70.32°, β = 90.76° and γ = 72.50° (Liu et al., Dalton Transactions, 2009; COD 7001185). The relaxed volume is 3.7% smaller. In the measured cell, the relaxed fractional coordinates put every atom but H within 0.14 Å of its measured place, and every H within 0.83 Å. A measured place of H is often rough, above all where it was found with X-rays, which hardly see H and put it too near the atom that it is bonded to.", "Measured: volume 9.39 Å³/atom (293 K, diffraction)."], "notes_on_the_results": {"notes": ["DFT reaches this structure both by itself and after a learned potential has taken the relaxation's first steps. No distortion of lower symmetry was looked for, except any that an order of spins or orbitals brings, so the crystal may be unstable against one.", "The lowest orders that were compared lie within 1 meV per magnetic atom of each other, so in this method the crystal would order only below about 10 K, if at all, unless other pairs of spins couple more strongly.", "Through its 9 O, Gd shares edges with 2 Gd, and corners with 3 S. Through its 4 O, S shares corners with 3 Gd. That count leaves out C.", "The strongest bonds, judged by their lengths, form layers, and the shortest contact between those is H–O at 1.72 Å. Between atoms other than H it is O–O at 2.71 Å.", "The formation energy is relative to ferromagnetic hcp Gd, H₂ molecules, graphite, O₂ molecules and orthorhombic S₈.", "The magnetic order is undecided, since the lowest states are too close to rank with confidence.", "The band gap runs from the top of the valence bands at a point near k = (−0.28, 0.21, 0.62) in the majority spin to the bottom of the conduction bands at the zone-boundary point k = (0, 0.5, 0.5) in the other. The least direct gap within one spin lies at a point near k = (0.35, 0.57, 0.46). Here k is in the reciprocal axes of the conventional cell."]}, "run_times": {"relaxation_and_ground_state": ["The learned potential PET-OMat, first guess at the structure, which DFT may not use (38 atoms): 22 s on 4 vCPUs (AMD EPYC).", "r²SCAN+rVV10 single point, 22 runs (spin-polarised): from 9 s (38 atoms, 40 k-points, light settings) to 20 s (76 atoms, 24 k-points, light settings) on 16 vCPUs (AMD EPYC), summing to 5.7 min.", "r²SCAN+rVV10 relaxation, 4 runs (spin-polarised): from 30 s (38 atoms, 18 k-points, 10 steps) to 50 s (76 atoms, 60 k-points, 2 steps) on 16 vCPUs (AMD EPYC), summing to 2.7 min.", "r²SCAN+rVV10 single point with band energies, 3 runs (38 atoms, 120 k-points, spin-polarised): from 33 s (bands at 15 k-points) to 58 s (bands at 147 k-points) on 16 vCPUs (AMD EPYC), summing to 2.2 min.", "Together these used 2.9 vCPU-hours."]}}